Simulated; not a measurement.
{"formula": "Pb4Y3BiO14", "space_group": "R-3m", "property": "spin–orbit splittings at the band edges", "method": {"name": "r²SCAN with spin–orbit coupling", "program": "dft", "known_error": "In our tests on 11 semiconductors with no atom heavier than tellurium, r²SCAN's split-off energies were typically 5% under the measured ones (in Carrier and Wei, arXiv:cond-mat/0403409), while its gaps are usually too narrow, and its spin splittings have had only one test against measurement (Sakano et al., arXiv:1205.3005)."}, "notes": ["The bands, and so the gap, were made self-consistent with spin–orbit coupling, with no atom moved.", "The crystal has an inversion, which with time reversal keeps every level twofold, so no band's spins are split.", "Coordinates of k are in the reciprocal axes of the conventional cell.", "The remaining notes are on the crystal's structure and ground state.", "The gap in r²SCAN is typically 20 to 30% too narrow, by our tests."], "structure": {"cell": {"a": 7.592, "c": 18.523}, "sites": [["Pb", "3a", 0, 0, 0], ["Pb", "9d", 0.5, 0, 0.5], ["Y", "9e", 0.5, 0, 0], ["Bi", "3b", 0, 0, 0.5], ["O", "6c", 0, 0, 0.3708], ["O", "18h", 0.1454, 0.8546, 0.2004], ["O", "18h", 0.1474, 0.8526, 0.9488]], "relaxed_in": "r²SCAN", "starting_structure": "a guess, made by putting other elements into another crystal's structure, and relaxing or resizing it with learned potentials"}, "values": {"r²SCAN_gap_without_the_coupling_eV": 1.79, "r²SCAN_gap_with_the_coupling_eV": 1.78, "valence_top_at": "zone-boundary point k = (0, 0, 1.5)", "conduction_bottom_at": "Γ", "valence_spin_splitting_meV": 0, "valence_spin_splitting_coefficient_α_eV_Å": 0, "conduction_spin_splitting_meV": 0, "conduction_spin_splitting_coefficient_α_eV_Å": 0}, "ground_state": {"method": "r²SCAN", "program": "dft", "energy_above_hull_meV_per_atom": 4, "magnetic_order": "none"}, "notes_on_the_results": {"notes": ["Without the coupling, neither edge is a threefold level that lies clear of the other bands, so no split-off energy is given."]}, "run_times": {"this_property": ["r²SCAN+SOC single point with band energies (22 atoms, 3×3×3 k-mesh, with a search for the band edges over many further k-points): 11 s on 16 vCPUs (Intel Xeon)."]}}